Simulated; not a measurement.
{"formula": "RbInS2", "space_group": "C2/c", "property": "relaxed structure and ground state", "method": {"name": "PBE0", "program": "dft", "in_general": "The crystal is relaxed with density functional theory in a plane-wave PAW code, using PBE0, a hybrid functional with a quarter of exact exchange, with spin. DFT starts from a learned potential's guess (PET-MAD or PET-OMat) where that lies near the starting structure, and from the starting structure too where the guess goes far. A few collinear magnetic orders are tried wherever a moment survives, and the relaxation keeps the starting symmetry unless such an order lowers it. All this is at 0 K, for perfectly ordered crystals, without zero-point energy, spin–orbit coupling, a Hubbard U or long-range dispersion forces. Here r²SCAN relaxes each crystal first and searches its magnetic orders. PBE0 then relaxes it again on a coarser k-mesh, and its energy is corrected to the usual mesh by the change that r²SCAN shows between the two. In HSE06, where we tested it, that leaves an error of about 2 meV per atom in an insulator, and up to 20 in a metal. Where both functionals give a crystal no moments and a gap of over 0.15 eV, and r²SCAN shows that the coarser mesh displaces its structure, that is corrected in the same way.", "caveats": ["PBE0 is meant for wide gaps. In our tests, those that it put under 5 eV were 0.5 eV too wide on average, though ZnO's and AgCl's were a little too narrow."]}, "values": {"volume_Å3_per_atom": 30.38, "density_g_per_cm3": 3.61, "formation_energy_eV_per_atom": -1.103, "band_gap_eV": 3.91, "least_direct_gap_eV": 3.91, "magnetic_order": "none"}, "structure": {"cell": {"a": 11.21, "b": 11.21, "c": 15.729, "beta": 100.33}, "sites": [["Rb", "8f", 0.0352, 0.1879, 0.3871], ["Rb", "8f", 0.2151, 0.4389, 0.1126], ["In", "8f", 0.1016, 0.1885, 0.6605], ["In", "8f", 0.1462, 0.4362, 0.84], ["S", "4e", 0, 0.4312, 0.25], ["S", "4e", 0, 0.9444, 0.25], ["S", "8f", 0.0456, 0.3129, 0.9364], ["S", "8f", 0.2043, 0.063, 0.5661], ["S", "8f", 0.2432, 0.188, 0.2493]], "relaxed_in": "PBE0", "starting_structure": "a measured one from the Crystallography Open Database", "before_relaxation": {"space_group": "C2/c", "cell": {"a": 11.065, "b": 11.064, "c": 15.58, "beta": 100.24}, "sites": [["Rb", "8f", 0.0349, 0.1875, 0.3878], ["Rb", "8f", 0.2155, 0.4381, 0.1122], ["In", "8f", 0.1018, 0.1883, 0.6598], ["In", "8f", 0.1467, 0.4367, 0.8404], ["S", "4e", 0, 0.4285, 0.25], ["S", "4e", 0, 0.9464, 0.25], ["S", "8f", 0.0467, 0.3128, 0.938], ["S", "8f", 0.2034, 0.0625, 0.5638], ["S", "8f", 0.2412, 0.1878, 0.2498]]}}, "measured": ["Measured at an unlisted temperature: a = 11.065 Å, b = 11.064 Å, c = 15.580 Å and β = 100.24° (Huang et al., Journal of Solid State Chemistry 178, 2128, 2005; COD 1535651). The relaxed volume is 3.6% larger. In the measured cell, the relaxed fractional coordinates put every atom within 0.04 Å of its measured place."], "notes_on_the_results": {"notes": ["Relaxed RbInS₂: space group C2/c, 32 atoms in the primitive cell, 30.38 Å³ per atom, 3.61 g/cm³", "Neighbours: Rb1 has 8 S (6 at 3.38 to 3.46 and 2 at 4.01 to 4.05 Å) and 2 Rb at 3.95 and 3.97 Å. Rb2 has 8 S (6 at 3.38 to 3.52 and 2 at 4.01 to 4.06 Å), 2 Rb at 3.95 and 3.97 Å and 2 In at 4.04 and 4.05 Å. In1 and In2 have 4 S at 2.46 to 2.47 Å [InS₄ tetrahedron]. S1, S2 and S5 have 2 In at 2.46 Å (106° apart) and 4 Rb at 3.46 to 3.52 Å. S3 and S4 have 2 In at 2.47 Å (105 to 108° apart) and 4 Rb (2 at 3.38 to 3.40 and 2 at 4.01 to 4.06 Å). The shortest In–In distance is 3.93 Å.", "Formation energy: −1.103 eV per atom, from bcc Rb (space group Im-3m), tetragonal In (space group I4/mmm) and orthorhombic S₈ (space group Fddd).", "Magnetism: no moments.", "r²SCAN had relaxed the crystal to 30.18 Å³ per atom.", "Band gap (PBE0): 3.91 eV, direct, at Γ. On this structure r²SCAN's gap is 2.69 eV, and direct. PBE0 is meant for wide gaps. In our tests, those that it put under 5 eV were 0.5 eV too wide on average, though ZnO's and AgCl's were a little too narrow."]}, "run_times": {"this_calculation": ["The learned potential PET-MAD, first guess at the structure, which DFT may not use (32 atoms): 13 s on 4 vCPUs (AMD EPYC).", "r²SCAN single point, 3 runs (32 atoms): from 14 s to 23 s (both of those: 48 k-points) on 16 vCPUs, summing to 57 s.", "r²SCAN single point (32 atoms, 9 k-points): 12 s on 4 vCPUs (AMD EPYC).", "r²SCAN relaxation (32 atoms, 12 k-points, 4 steps): 18 s on 16 vCPUs (Intel Xeon).", "PBE0 relaxation (32 atoms, 9 k-points, 4 steps): 3.0 min on 32 vCPUs (Intel Xeon).", "r²SCAN single point with band energies, 5 runs (32 atoms, 12 k-points): from 8 s to 19 s (both of those: bands at 8 k-points) on 16 vCPUs, summing to 74 s.", "PBE0 single point with band energies (32 atoms, 9 k-points, bands at 1 k-point): 72 s on 32 vCPUs (Intel Xeon).", "Together these used 3.0 vCPU-hours."]}}